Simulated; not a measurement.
{"material": "amorphous Sc₀.₇Y₀.₃O₁.₅ on GaN", "family": "amorphous insulators on GaN and silicon carbide", "design": {"channel": "GaN", "host": "Sc", "guest": "Y", "share": 0.3, "nitrogen": 0}, "what": "one cell of amorphous Sc₀.₇Y₀.₃O₁.₅", "formula": "Sc28Y12O60", "method": "Quenched from the melt with the learned potential PET-MAD, which also gave the vibrations, and relaxed with its cell in r²SCAN (our DFT code). The gap with vibrations is from one snapshot, so its difference from the gap at rest is noisy. A gap is at Γ. It passes over one filled level for every 20 anions, and up to as many empty ones that are spread over fewer than ten atoms. Our DFT code is version 0.2.0, and VASP is version 6.6.1, in our patched build r10. PET-MAD gives forces in two ways, as the gradient of its energy and by a quicker direct prediction, which needn't agree with it. This cell was quenched with the gradient, and the glasses in the method's own check against measurements with the direct forces. The optical permittivity is from r²SCAN in VASP.", "check_against_measurements": {"summary": "Barriers for holes were compared with 18 photoemission values from three groups, mostly of simple oxides on GaN. A change of insulator within one group's values was 0.63 eV off, against 1.03 eV for predicting no change, but among the metal oxides alone it was hardly better than predicting no change. Barriers for electrons failed the same check (1.6 eV off, no better than no change), and oxynitrides, the interface's own dipole and the other properties are unchecked.", "properties": {"barrier for holes": {"bar": "missed, with an error in a change of 0.63 eV, where 0.5 was allowed and predicting no change gives 1.03", "least_change_taken_as_resolved": "0.65 eV"}}, "failed": {"barrier for electrons": "an error in a change of 1.63 eV, against a bar of 0.50 and 1.60 for predicting no change"}}, "known_limit": "Against 12 measured cases on GaN and SiC, ten of this method's conduction edges were within about 0.8 eV, as often high as low. MgO's was about 3 eV too low, and that of an oxide of Al and Ti 1.5 eV too high. So a change in the barrier for electrons between insulators was no better than predicting none.", "caveats": ["By our own rule, a cell is partly crystallised if its cations' strongest Bragg peak is over half a perfect crystal's. Glassy ones have 0.15 to 0.4 of it, and some lie between.", "The hybrid's gaps of these glasses can miss those of real films by about 2 eV either way. Silica's is 9.9 eV against a measured 8.9 (Afanas'ev and Stesmans, 2000), and MgO's barriers on GaN are 2.3 eV for holes and 0.1 for electrons, against a measured 1.2 and 2.8 (Supardan and colleagues, 2019)."], "quench_ps": 13.8, "partly_crystallised": false, "density_g_cm3": 4.157, "optical_permittivity_zz": 4.086, "gap_ev": {"r2scan": 4.207, "hse06": 5.371, "dielectric_dependent_pbe0": 6.078, "dielectric_dependent_pbe0_with_vibrations": 5.788}, "cations": {"Sc": {"anions_around": 5.714, "median_bond_angstrom": 2.1}, "Y": {"anions_around": 6.75, "median_bond_angstrom": 2.311}}, "largest_force_left_ev_angstrom": 0.029, "structure_from_learned_potential": {"lattice_angstrom": [[10.991, 0.0, 0.0], [0.0, 10.991, 0.0], [0.0, 0.0, 10.991]], "sites_fractional": [["Sc", 0.981, 0.6793, 0.1794], ["Sc", 0.6552, 0.2711, 0.5864], ["Sc", 0.7562, 0.6596, 0.9841], ["Y", 0.8277, 0.444, 0.766], ["Sc", 0.0652, 0.643, 0.6722], ["O", 0.2024, 0.1969, 0.2272], ["O", 0.737, 0.8802, 0.5006], ["Sc", 0.2639, 0.0192, 0.8949], ["O", 0.3002, 0.4138, 0.1716], ["O", 0.6036, 0.1154, 0.9393], ["O", 0.3819, 0.6093, 0.994], ["O", 0.7465, 0.3883, 0.3729], ["O", 0.2112, 0.5405, 0.621], ["Sc", 0.7657, 0.1047, 0.8388], ["O", 0.156, 0.6714, 0.2938], ["O", 0.9016, 0.787, 0.0327], ["O", 0.1477, 0.9023, 0.0008], ["O", 0.9691, 0.604, 0.8303], ["Y", 0.5142, 0.013, 0.0795], ["O", 0.4499, 0.6891, 0.7529], ["Y", 0.265, 0.2787, 0.027], ["O", 0.9695, 0.7192, 0.5298], ["Sc", 0.8351, 0.9747, 0.3864], ["O", 0.4441, 0.9441, 0.5804], ["Sc", 0.6111, 0.7367, 0.4818], ["O", 0.7001, 0.4492, 0.5957], ["Sc", 0.4682, 0.4718, 0.1116], ["Sc", 0.0563, 0.7732, 0.911], ["O", 0.9392, 0.5354, 0.2936], ["O", 0.5434, 0.37, 0.2461], ["O", 0.6924, 0.5703, 0.8435], ["O", 0.0045, 0.9923, 0.4796], ["O", 0.4543, 0.3432, 0.9905], ["Y", 0.5699, 0.7299, 0.2046], ["O", 0.9349, 0.3382, 0.8958], ["Sc", 0.4725, 0.7598, 0.9283], ["Sc", 0.5814, 0.4627, 0.405], ["Y", 0.3145, 0.5304, 0.8059], ["O", 0.7203, 0.1236, 0.4784], ["O", 0.178, 0.403, 0.8801], ["Sc", 0.0332, 0.4863, 0.9691], ["O", 0.7136, 0.274, 0.7711], ["O", 0.5166, 0.3026, 0.4698], ["O", 0.5248, 0.8367, 0.3611], ["O", 0.3433, 0.1803, 0.8364], ["Sc", 0.0401, 0.0037, 0.6648], ["Sc", 0.0866, 0.8191, 0.4032], ["Sc", 0.5204, 0.2564, 0.8469], ["O", 0.4878, 0.1013, 0.266], ["O", 0.9338, 0.8359, 0.2819], ["Sc", 0.8715, 0.9503, 0.1193], ["O", 0.9719, 0.4713, 0.6155], ["O", 0.9896, 0.0779, 0.1999], ["Sc", 0.1643, 0.0277, 0.1357], ["O", 0.9842, 0.848, 0.7457], ["O", 0.0591, 0.3579, 0.0981], ["O", 0.8817, 0.5523, 0.0688], ["O", 0.2831, 0.1281, 0.449], ["O", 0.8573, 0.0714, 0.9892], ["Sc", 0.1272, 0.3801, 0.5532], ["Sc", 0.6193, 0.0051, 0.5961], ["Y", 0.8474, 0.5485, 0.4738], ["O", 0.9452, 0.1261, 0.745], ["O", 0.1617, 0.2404, 0.6543], ["O", 0.1156, 0.1478, 0.9632], ["O", 0.6854, 0.6296, 0.3583], ["Sc", 0.9413, 0.2178, 0.0675], ["Y", 0.372, 0.9554, 0.3845], ["Sc", 0.8276, 0.8151, 0.6509], ["Y", 0.3725, 0.2703, 0.3207], ["O", 0.7292, 0.9547, 0.7307], ["O", 0.5418, 0.1529, 0.6712], ["O", 0.3989, 0.9045, 0.8563], ["O", 0.1883, 0.9435, 0.2991], ["O", 0.1156, 0.6428, 0.0505], ["O", 0.7385, 0.0085, 0.2334], ["O", 0.2564, 0.4176, 0.4185], ["O", 0.4145, 0.6136, 0.2551], ["O", 0.7952, 0.2863, 0.1513], ["Sc", 0.3265, 0.8286, 0.6906], ["Sc", 0.5767, 0.5598, 0.6952], ["Sc", 0.0713, 0.2446, 0.8152], ["Y", 0.3427, 0.1402, 0.64], ["O", 0.1972, 0.7191, 0.7881], ["O", 0.6458, 0.5653, 0.1104], ["O", 0.3301, 0.0749, 0.0593], ["O", 0.4943, 0.5949, 0.5174], ["O", 0.0445, 0.2928, 0.4107], ["O", 0.6305, 0.8031, 0.0186], ["Sc", 0.7818, 0.4592, 0.1975], ["Sc", 0.108, 0.1287, 0.3708], ["O", 0.4706, 0.4209, 0.7442], ["Sc", 0.2832, 0.6869, 0.1379], ["Y", 0.3078, 0.6093, 0.4421], ["Y", 0.6696, 0.205, 0.2917], ["Y", 0.1149, 0.4197, 0.2697], ["O", 0.723, 0.6763, 0.6207], ["O", 0.2168, 0.989, 0.711], ["O", 0.246, 0.7941, 0.5109], ["O", 0.4071, 0.8248, 0.1134]]}, "structure_after_r2scan": {"lattice_angstrom": [[10.765, -0.054, 0.407], [-0.054, 10.965, 0.109], [0.407, 0.109, 11.136]], "sites_fractional": [["Sc", 0.9816, 0.6787, 0.1808], ["Sc", 0.6698, 0.2701, 0.5766], ["Sc", 0.7691, 0.6549, 0.9769], ["Y", 0.8318, 0.436, 0.7723], ["Sc", 0.0622, 0.6529, 0.6736], ["O", 0.1929, 0.2008, 0.2336], ["O", 0.7268, 0.8785, 0.4866], ["Sc", 0.2679, 0.0219, 0.8981], ["O", 0.3, 0.4128, 0.1683], ["O", 0.6052, 0.1057, 0.9295], ["O", 0.3903, 0.6079, 0.9841], ["O", 0.7361, 0.3747, 0.3894], ["O", 0.2135, 0.5545, 0.6169], ["Sc", 0.7764, 0.0977, 0.8333], ["O", 0.156, 0.6805, 0.2868], ["O", 0.9028, 0.7831, 0.0348], ["O", 0.1403, 0.9052, 0.0073], ["O", 0.9649, 0.6029, 0.8418], ["Y", 0.515, 0.015, 0.0821], ["O", 0.459, 0.6976, 0.7455], ["Y", 0.2673, 0.2804, 0.0293], ["O", 0.9685, 0.7146, 0.5247], ["Sc", 0.8347, 0.9783, 0.37], ["O", 0.4461, 0.9525, 0.5753], ["Sc", 0.6072, 0.7303, 0.4742], ["O", 0.706, 0.446, 0.6057], ["Sc", 0.4745, 0.47, 0.1058], ["Sc", 0.0604, 0.7737, 0.9136], ["O", 0.9372, 0.5324, 0.2966], ["O", 0.5415, 0.3753, 0.254], ["O", 0.6935, 0.5689, 0.8427], ["O", 0.9897, 0.9835, 0.4854], ["O", 0.4704, 0.3278, 0.0009], ["Y", 0.5713, 0.7301, 0.1987], ["O", 0.9392, 0.3335, 0.9017], ["Sc", 0.4866, 0.7607, 0.9199], ["Sc", 0.5678, 0.4535, 0.4149], ["Y", 0.3122, 0.5377, 0.7968], ["O", 0.7248, 0.1201, 0.4669], ["O", 0.1851, 0.4049, 0.8875], ["Sc", 0.0329, 0.4836, 0.9748], ["O", 0.7273, 0.2637, 0.7615], ["O", 0.5025, 0.2881, 0.4804], ["O", 0.4833, 0.7999, 0.3692], ["O", 0.3433, 0.1856, 0.8359], ["Sc", 0.049, 0.9944, 0.663], ["Sc", 0.0811, 0.8193, 0.3986], ["Sc", 0.5268, 0.2527, 0.8449], ["O", 0.4781, 0.1012, 0.2687], ["O", 0.9311, 0.8336, 0.2781], ["Sc", 0.8649, 0.9453, 0.1132], ["O", 0.9716, 0.4814, 0.6204], ["O", 0.9683, 0.0763, 0.2116], ["Sc", 0.1558, 0.0306, 0.1413], ["O", 0.9843, 0.8353, 0.7366], ["O", 0.0541, 0.3573, 0.1053], ["O", 0.8818, 0.5513, 0.0793], ["O", 0.266, 0.1304, 0.4589], ["O", 0.8548, 0.0716, 0.9904], ["Sc", 0.1325, 0.3947, 0.5544], ["Sc", 0.6238, 0.005, 0.5951], ["Y", 0.8463, 0.5456, 0.4794], ["O", 0.9657, 0.1221, 0.7501], ["O", 0.1838, 0.272, 0.6636], ["O", 0.1142, 0.1494, 0.9765], ["O", 0.6838, 0.6184, 0.3506], ["Sc", 0.935, 0.2186, 0.0696], ["Y", 0.3624, 0.957, 0.3943], ["Sc", 0.8327, 0.8183, 0.6266], ["Y", 0.3633, 0.272, 0.3214], ["O", 0.7429, 0.9577, 0.7163], ["O", 0.5518, 0.1537, 0.6723], ["O", 0.4004, 0.9028, 0.8521], ["O", 0.1841, 0.9541, 0.3029], ["O", 0.1193, 0.6422, 0.0458], ["O", 0.7179, 0.9895, 0.2276], ["O", 0.2595, 0.4328, 0.4113], ["O", 0.4117, 0.6106, 0.2385], ["O", 0.7853, 0.2915, 0.1565], ["Sc", 0.3336, 0.8374, 0.6956], ["Sc", 0.5852, 0.5607, 0.6991], ["Sc", 0.0869, 0.2419, 0.8217], ["Y", 0.3541, 0.1616, 0.6341], ["O", 0.1992, 0.7224, 0.7868], ["O", 0.6466, 0.5661, 0.1079], ["O", 0.3286, 0.075, 0.0606], ["O", 0.4899, 0.5869, 0.5224], ["O", 0.0426, 0.2968, 0.4272], ["O", 0.6436, 0.798, 0.007], ["Sc", 0.7712, 0.4647, 0.2096], ["Sc", 0.0986, 0.13, 0.3819], ["O", 0.4731, 0.4206, 0.7526], ["Sc", 0.2866, 0.685, 0.129], ["Y", 0.3147, 0.6295, 0.4318], ["Y", 0.6603, 0.201, 0.2938], ["Y", 0.1114, 0.416, 0.2724], ["O", 0.722, 0.6784, 0.6081], ["O", 0.2208, 0.9986, 0.7187], ["O", 0.2336, 0.8067, 0.51], ["O", 0.4143, 0.8249, 0.1036]]}, "run_times": ["r²SCAN and HSE06 on the channel's crystal in our DFT code (4 atoms): 11 s on 16 vCPUs (Intel Xeon).", "melt and quench of the insulator on the channel with PET-MAD, 10 runs (287 atoms): 957 to 1,281 s each on 16 vCPUs (AMD EPYC, Intel Xeon).", "r²SCAN relaxation of the stack in our DFT code, 10 runs (377 atoms): 318 to 1,004 s each on 16 vCPUs (AMD EPYC, Intel Xeon).", "melt, quench and vibrations of the glass with PET-MAD, on its energy's gradient, 6 runs (100 atoms): 3,804 to 4,006 s each on 4 vCPUs (AMD EPYC).", "r²SCAN relaxation of the glass in our DFT code, 6 runs (100 atoms): 79 to 200 s each on 16 vCPUs (AMD EPYC, Intel Xeon).", "levels of the glass in our DFT code, once with HSE06 and twice with dielectric-dependent PBE0, 6 runs (100 atoms): 194 to 535 s each on 16 vCPUs (AMD EPYC, Intel Xeon)."]}